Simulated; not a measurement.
{"formula": "Ba3MgTa2O9", "space_group": "P-3m1", "property": "the electronic and static permittivities, Born charges and optical vibrations at Γ", "method": {"name": "the dielectric response, starting from the crystal as relaxed in LDA", "program": "our DFT code", "run_in": "LDA", "as_run": ["Our DFT code calculated the response to a field and the vibrations at Γ by perturbation theory in LDA, for the relaxed crystal."], "by_quantity": ["birefringence: LDA, of the electrons alone, at long wavelengths; in size", "refractive index: LDA, of the electrons alone, at long wavelengths"], "in_general": "Perturbation theory gives the electronic permittivity and, except in most magnets, the Born charges. Where it can't take the ground state's functional, another stands in. Harmonic vibrations give the ions' part. Against measurements, r²SCAN's electronic permittivity was typically 5% off (HSE06's 2%), at worst 31% high or 66% low, and the top frequency 3%. Across 120 crystals, r²SCAN's static permittivity was typically 4% off below 20, and 21% above. Our DFT code gives the electrons' response and force constants. A repeat uses VASP. Our own scripts take slopes where runs give only forces or Berry phases, impose symmetry and sum rules, find the modes, and apply Gonze and Lee's formulas."}, "notes": ["Our DFT code calculated the response to a field and the vibrations at Γ by perturbation theory in LDA, for the relaxed crystal."], "structure": {"cell": {"a": 5.695, "c": 7}, "sites": [["Ba", "1a", 0, 0, 0], ["Ba", "2d", "1/3", "2/3", 0.3374], ["Mg", "1b", 0, 0, 0.5], ["Ta", "2d", "1/3", "2/3", 0.823], ["O", "3e", 0.5, 0, 0], ["O", "6i", 0.1705, 0.8295, 0.6739]], "relaxed_in": "LDA", "starting_structure": "a measured one from the Crystallography Open Database"}, "values": {"electronic_permittivity": 4.68, "static_permittivity": 28.2, "refractive_index": 2.163, "birefringence": 0.025, "lowest_optical_vibration_at_Γ_in_cm⁻¹": 100, "highest_vibration_at_Γ_without_the_longitudinal_shift_in_cm⁻¹": 831, "highest_vibration_at_Γ_with_the_longitudinal_shift_in_cm⁻¹": 832}, "notes_on_the_results": {"notes": ["Electronic permittivity ε∞, with the ions held: 4.71 in the plane of a and b and 4.61 along c, with a mean of 4.68. Well below the gap and above the vibrations, the mean gives a refractive index of 2.163, and the birefringence is 0.025, with the lower index for a field along c.", "Born charges in e, as means over directions: Ba1 +2.77 (principal values +2.19, +3.07 and +3.07), Ba2 +2.83, Mg +2.73, Ta +6.41, O1 −2.91 (principal values −4.99, −1.91 and −1.84), O2 −2.54 (principal values −3.51, −2.07 and −2.05).", "Static permittivity, with the ions free and the cell held: 30.2 in the plane of a and b and 24.2 along c, with a mean of 28.2. Of the 23.5 that the ions add to the mean, 9.49 comes from the vibration at 218 cm⁻¹ (kinetic energy 75% O and 24% Ta), 4.47 from that at 134 cm⁻¹ (62% Ba, 21% Ta and 16% O) and 3.19 from that at 267 cm⁻¹ (69% O and 26% Ta). The lowest vibration that adds 0.1 or more is at 100 cm⁻¹ (92% Ba), and adds 0.15. The polar vibrations' mean frequency, weighted by what each adds and taken over inverse squares, is 182 cm⁻¹.", "Optical vibrations at Γ, without the longitudinal shift, run from 100 to 831 cm⁻¹, and number 42. The lowest one's kinetic energy is 92% Ba, and the highest one's 99% O. With the field that a long polar wave brings, the highest frequency in any direction is 832 cm⁻¹."]}, "run_times": {"this_calculation": ["Our DFT code, LDA DFPT Γ-point phonons, permittivity and Born charges with their ground state (15 atoms, 4×4×4 k-mesh, 4×4×4 k-mesh for the field's response in a reduced basis): 59 s on 16 vCPUs (AMD EPYC)."]}}